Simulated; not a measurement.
{"formula": "Mg2CdSe3", "space_group": "Cc", "property": "point defect", "of": {"defect": "Se vacancy", "site": ["Se", "4a", 0.3707, 0.0874, 0.1184]}, "method": {"name": "r²SCAN+rVV10 supercell at one k-point, searched from several starting structures in PBEsol, corrected for its size, and set against HSE06's band edges", "program": "VASP 6.6.1, with our DFT code for the band edges and the permittivity, and pydefect 0.10.1 for the correction", "known_error": "Seven anion vacancies' levels were 0.6 eV from measured ones on average; formation energies were 0.5 eV off for Schottky and Frenkel pairs, nearly all in halides, and a like calculation of neutral oxygen vacancies was 0.8 eV off."}, "notes": ["The remaining notes are on the crystal's structure and ground state.", "The gap in r²SCAN+rVV10 is typically 20 to 30% too narrow, by our tests."], "caution": "Some of these results are doubtful; see the notes after them.", "values": {"host_band_gap_eV": 2.88, "stable_charges": [2, 0], "transition_levels": [{"charges": "+2/0", "above_valence_band_eV": 1.4, "below_conduction_band_eV": 1.49}], "formation_energy_with_fermi_level_at_valence_band_top_eV": {"+2": -0.77, "+1": 0.99, "0": 2.02, "-1": 5.01, "-2": 8.23}, "formation_energy_with_fermi_level_in_mid_gap_eV": 2.02, "growth_for_these_energies": {"favours_the_defect": "most", "chemical_potentials_from_elements_at_0_K_eV": {"Se": -1.45}, "in_equilibrium_with": ["the phases into which the crystal would decompose, in its place", "elemental Cd", "solid CdSe from the Materials Project"]}, "opposite_growth": {"chemical_potentials_from_elements_at_0_K_eV": {"Se": -0.07}, "in_equilibrium_with": ["the phases into which the crystal would decompose, in its place", "solid MgSe from the Materials Project", "solid MgSe₂ from the Materials Project"], "adds_to_formation_energy_eV": 1.39}, "capture_of_a_carrier": {"charge_before": 1, "captures": "hole", "zero_phonon_line_eV": 1.76, "relaxation_energy_eV": 1.24, "mean_phonon_energy_meV": 12, "huang_rhys_factor": 103.1, "classical_barrier_to_nonradiative_capture_eV": 0.05, "emission_peak_if_radiative_eV": null, "emission_width_at_300_K_eV": null}}, "structure": {"cell": {"a": 7.327, "b": 12.691, "c": 7.33, "beta": 109.48}, "sites": [["Mg", "4a", 0, 0.0828, 0], ["Mg", "4a", 0.0017, 0.2488, 0.5], ["Cd", "4a", 0.0019, 0.415, 0.001], ["Se", "4a", 0.3707, 0.0874, 0.1184], ["Se", "4a", 0.373, 0.2552, 0.6287], ["Se", "4a", 0.385, 0.4168, 0.129]], "relaxed_in": "r²SCAN+rVV10", "starting_structure": "a calculated one from the Alexandria database"}, "ground_state": {"method": "r²SCAN+rVV10", "program": "our DFT code", "energy_above_hull_meV_per_atom": 17, "magnetic_order": "none"}, "notes_on_the_results": {"notes": ["Charges from +2 to −2 were calculated, in a supercell of 48 atoms whose images lie 11.2 Å apart. There, at one mean-value k-point, away from Γ, VASP relaxed 15 defect structures with PBEsol, and then, with r²SCAN+rVV10, the best at each charge that the defect held. A relaxation stops, often at its first step in the second functional, once it is predicted to gain under 4 meV more in the first or 8 meV in the second, and that gain is counted. One that runs out of steps may have up to 50 meV left. The size correction (after Kumagai and Oba) uses a static permittivity of 7.5. Of three sites it is on the one that is lowest at a charge of +2, by 0.21 and 0.22 eV in PBEsol. Its other charges were started only there, and on another site its levels may differ.", "Aligned by the mean electrostatic potential, HSE06's valence-band top lies 0.31 eV below r²SCAN+rVV10's, and its conduction-band bottom 0.13 eV above r²SCAN+rVV10's, whose gap is 2.44 eV with the supercell's settings. Unless it is said below, a deep level stays put while those edges move, so its depth changes by that edge's shift.", "The level (+2/0) takes more than one electron at once (negative U), and there the charge +1 lies 0.36 eV higher. No negative state was found to be stable in the gap (though the crossing (0/−1) lies only 0.10 eV inside the conduction band).", "At a charge of +2, its 2 nearest Mg (at first 2.56 Å away) move about 0.6 Å outwards, and its 2 nearest Cd (at first 2.64 Å away) move about 0.65 Å outwards. At a charge of 0, its 2 nearest Mg (at first 2.56 Å away) move by under 0.05 Å on average, and its 2 nearest Cd (at first 2.64 Å away) move about 0.7 Å inwards.", "At a charge of −2 it or the atoms near it can rearrange, but the best such structure that was found misses being stable by 0.44 eV where it comes nearest: one Cd atom nearby moves 1.1 Å towards the site, and then has 1 Mg at 2.81 Å, 3 Se at 2.89 to 3.23 Å and 1 Cd at 3.37 Å, while one other Cd atom moves 0.9 Å towards the site.", "These energies put the crystal 17 meV per atom above its competing phases of other formulas, which is within the functional's error, so it is taken as level with them, which narrows the chemical potentials' range or fixes them.", "At a charge of +1 the defect can capture a hole from the valence-band top, which frees 1.76 eV. The atoms then move, by 13.5 amu^½ Å in mass-weighted distance, and give 1.24 eV to phonons, so the emission peaks at 0.52 eV. Of that relaxation, 0.17 eV is the correction for the cell's size, mostly for the ions' polarisation beyond it. The motion and its forces are only those within the cell. By the forces that set off that motion, the phonons' mean energy is 12 meV, and so the Huang–Rhys factor is 103. That makes the band 0.29 eV wide at half its height in the cold, and 0.60 eV at 300 K. The two states' parabolas cross 0.05 eV up, which is the classical barrier to capture without light. Any error in HSE06's gap passes into these energies. This capture is at the level (+2/+1), 1.76 eV above the valence-band top and 1.13 eV below the conduction-band bottom. That isn't among the levels above, since the state at a charge of +1 misses being stable by 0.36 eV where it comes nearest. In that state, with one unpaired electron and 52% of the atoms' spin on two Cd and one Se, its 2 nearest Mg (at first 2.56 Å away) move about 0.45 Å outwards, and its 2 nearest Cd (at first 2.64 Å away) move about 0.15 Å inwards. Stiff modes rule the phonons' mean energy, so the Huang–Rhys factor is a lower bound. By these energies so much of what the capture frees goes to phonons that it would hardly give light, so its peak and width are only for information. In our tests in GaN, this method's emission peaks were 0.15 to 0.9 eV too low.", "With the Fermi level less than 0.39 eV above the valence-band top its energy is below zero, so it would form until it had pushed the Fermi level back.", "Only the nearest neighbours are listed, so longer bonds may be left out. HSE06 often makes so wide a gap too narrow, by a few tenths of an eV or, in the widest, by over 2 eV, so levels may lie further from one edge or both than is given, and one just inside the true gap may be missed. The edges' error also passes into the formation energies of charged states, and of those with a shallow or localised carrier."]}, "run_times": {"this_property": ["Our DFT code, r²SCAN single point, 2 runs (12 atoms): 19 s (36 k-points) and 56 s (5×5×5 k-mesh) on 4 vCPUs (Intel Xeon).", "Our DFT code, r²SCAN single point with band energies, 2 runs (12 atoms, 36 k-points): 28 s (bands at 13 k-points) and 73 s (bands at 78 k-points) on 4 vCPUs (Intel Xeon).", "Our DFT code, HSE06 single point with band energies (12 atoms, 36 k-points, bands at 1 k-point): 2.1 min on 16 vCPUs (AMD EPYC).", "Our DFT code, r²SCAN single point with band energies (12 atoms, 4×4×4 k-mesh, bands at 4 k-points): 20 s on 4 vCPUs (AMD EPYC).", "Our DFT code, r²SCAN DFPT Γ-point phonons, permittivity and Born charges with their ground state (12 atoms, 60 k-points, further k-points of its own for the field's response): 1.8 min on 16 vCPUs (AMD EPYC).", "pydefect, finite-size charge corrections, 18 runs: 2 to 3 s each on 4 vCPUs (AMD EPYC), summing to 41 s.", "Its runs, timed or not, include those on the perfect crystal, and any on an element, but not those behind its hull of competing phases."]}}